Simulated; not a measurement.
{"formula": "Sc6MgIn5", "space_group": "Immm", "property": "relaxed structure and formation energy", "method": {"name": "r²SCAN", "program": "dft", "known_error": "On alloys and other crystals with few anions or none in our tests, it missed measured formation enthalpies by 0.05 eV per atom and volumes by 1.5% on average. Its competing phases and elements may have used any of our builds. Put on one zero, their energies agreed within 0.13 meV per atom in nine of ten, but about one magnetic run in fifty ended in another state."}, "notes": ["The hull is built from a list of measured and predicted phases of these elements, in the same method. Most of those were relaxed by a learned potential and then loosely by DFT, which in a few left the potential's cell as it was.", "In our tests the cohesive energies of 22 transition metals missed by 0.4 eV per atom on average, and a compound carries its elements' errors in proportion.", "The states at the Fermi level are averaged over about 0.1 eV.", "A label such as Sc1 counts that element's sites, in the structure's order.", "The formation energy is relative to hcp Sc (ferromagnetic in r²SCAN, unlike the real metal; the moments lower that metal by about 40 meV per Sc atom), hcp Mg and tetragonal In."], "structure": {"cell": {"a": 5.016, "b": 7.071, "c": 15.093}, "sites": [["Sc", "4g", 0, 0.2568, 0], ["Sc", "8l", 0, 0.2473, 0.331], ["Mg", "2b", 0, 0.5, 0.5], ["In", "2c", 0.5, 0.5, 0], ["In", "4i", 0, 0, 0.1577], ["In", "4j", 0.5, 0, 0.3327]], "relaxed_in": "r²SCAN", "before_relaxation": {"source": "a calculated one from the Alexandria database", "space_group": "C2/m", "cell": {"a": 15.899, "b": 7.017, "c": 5.054, "beta": 107.01}, "sites": [["Sc", "4g", 0, 0.2555, 0], ["Sc", "8j", 0.1686, 0.2522, 0.6677], ["Mg", "2c", 0, 0, 0.5], ["In", "2d", 0, 0.5, 0.5], ["In", "4i", 0.1588, 0, 0.1587], ["In", "4i", 0.3328, 0, 0.8332]]}}, "values": {"formation_energy_eV_per_atom": -0.471, "energy_above_hull_meV_per_atom": 28, "cohesive_energy_eV_per_atom": 3.63, "band_gap_eV": 0.0, "states_at_fermi_level_per_eV_per_atom": 0.58, "unenhanced_sommerfeld_coefficient_mJ_per_K2_per_mol_of_atoms": 1.38, "density_g_per_cm3": 5.39, "volume_Å3_per_atom": 22.3, "magnetic_order": "none", "dimensions_of_bonding": 3, "is_polar": false, "nearest_neighbours_Å": {"Sc–In": 2.99, "Sc–Mg": 3.1}, "neighbours": {"Sc1": "6 In (2 at 2.99, 2 at 3.04 and 2 at 3.05 Å), 2 Mg at 3.10 Å and 6 Sc (1 at 3.44, 4 at 3.58 and 1 at 3.63 Å)", "Sc2": "7 In at 3.05 to 3.15 Å, 1 Mg at 3.11 Å and 6 Sc (3 at 3.50, 1 at 3.57 and 2 at 3.58 Å)", "Mg": "8 Sc (4 at 3.10 and 4 at 3.11 Å) and 6 In (4 at 3.46 and 2 at 3.54 Å)", "In1": "8 Sc (4 at 3.04 and 4 at 3.09 Å), 2 Mg at 3.54 Å and 4 In at 3.56 Å", "In2": "8 Sc (2 at 2.99, 4 at 3.08 and 2 at 3.15 Å), 2 Mg at 3.46 Å and 4 In (2 at 3.54 and 2 at 3.64 Å)", "In3": "8 Sc (4 at 3.05 and 4 at 3.06 Å) and 6 In (2 at 3.54, 2 at 3.56 and 2 at 3.64 Å)"}, "lowest_mixture_of_other_formulas": [{"formula": "ScIn", "space_group": "P4/mmm", "share_of_atoms": 0.542, "formation_energy_eV_per_atom": -0.556, "structure_is_from": "the Materials Project"}, {"formula": "Sc5MgIn3", "space_group": "P6_3/mcm", "share_of_atoms": 0.375, "formation_energy_eV_per_atom": -0.46, "structure_is_from": "OQMD"}, {"formula": "ScMg2In", "space_group": "P4/mmm", "share_of_atoms": 0.083, "formation_energy_eV_per_atom": -0.302, "structure_is_from": "Alexandria"}], "energy_above_that_mixture_meV_per_atom": 28}, "notes_on_the_results": {"notes": ["DFT reaches this structure both by itself and after a learned potential has taken the relaxation's first steps. No distortion of lower symmetry was looked for, except any that an order of spins or orbitals brings, so the crystal may be unstable against one.", "The crystal's relaxation began in space group C2/m with 12 atoms in the primitive cell, and ended within 0.03 Å of the higher symmetry of space group Immm.", "Another structure of this formula, one from Alexandria in space group C2/m, lies 1 meV per atom below the crystal, which counts as a tie, and has nearly the same volume.", "No lower state came from starting with parallel or opposed spins."]}, "run_times": {"relaxation_and_ground_state": ["The learned potential PET-MAD, first guess at the structure, which DFT may not use (12 atoms): 14 s on 4 vCPUs (AMD EPYC).", "r²SCAN single point, 11 runs: from 10 s (12 atoms, 135 k-points, light settings) to 91 s (12 atoms, 48 k-points, spin-polarised) on 4 vCPUs, summing to 8.3 min.", "r²SCAN single point (12 atoms, 135 k-points, spin-polarised, light settings): 27 s on 16 vCPUs (Intel Xeon).", "r²SCAN relaxation, 3 runs (12 atoms): from 46 s (320 k-points, 5 steps) to 82 s (60 k-points, spin-polarised, 4 steps) on 4 vCPUs (Intel Xeon), summing to 3.0 min.", "r²SCAN relaxation (12 atoms, 60 k-points, spin-polarised, 4 steps): 25 s on 16 vCPUs (AMD EPYC).", "r²SCAN single point with band energies (12 atoms, 168 k-points, bands at 273 k-points): 3 s on one H100 GPU.", "Together these used 60 vCPU-minutes and 3 s of an H100."]}}